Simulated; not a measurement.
{"formula": "RaTl2Po2", "space_group": "R-3m", "property": "effective masses", "method": {"name": "r²SCAN+rVV10 without spin–orbit coupling or phonons, as the bare bands' conductivity masses, averaged over each edge's carriers at 300 K", "program": "The DFT code and BoltzTraP2 26.3.1"}, "notes": ["A carrier's mass is the harmonic mean over directions.", "The distance to the next band is the least at one k-point, among the states within 0.1 eV of the edge.", "Spin–orbit coupling on its heavy atoms can change the masses markedly.", "Coordinates of k are in the reciprocal axes of the conventional cell.", "The remaining notes are on the crystal's structure and ground state.", "Nearly all the compounds of Po and Ra from which the hull is built are copies of like elements' compounds, so a missing competing phase is likelier than usual.", "Without spin–orbit coupling, the gap in r²SCAN+rVV10 of a compound of Pb, Bi or Po can be far wider than the real one, as it is in PbTe and Bi₂Te₃.", "With spin–orbit coupling a gap in r²SCAN+rVV10 is usually too narrow, so it needn't be nearer the real one than the gap without."], "caution": "Some of these results are doubtful; see the notes after them.", "structure": {"cell": {"a": 5.021, "c": 28.35}, "sites": [["Ra", "3a", 0, 0, 0], ["Tl", "6c", 0, 0, 0.1981], ["Po", "6c", 0, 0, 0.4108]], "relaxed_in": "r²SCAN+rVV10", "starting_structure": "a guess, made by putting other elements into another crystal's structure, with its cell estimated from like compounds, by learned potentials and a fit to DFT's volumes"}, "values": {"electron_mass_mₑ": 0.33, "electron_masses_by_direction_mₑ": {"in the ab plane": 0.26, "along c": 0.71}, "electron_density_of_states_mass_mₑ": 1.6, "effective_density_of_conduction_states_at_300_K_per_cm3": 5.2e+19, "conduction_bottom_at": "zone-boundary point k = (0.5, 0, 0.5)", "distance_to_the_next_conduction_band_eV": 0.66, "hole_mass_mₑ": 0.42, "hole_masses_by_direction_mₑ": {"in the ab plane": 0.33, "along c": 0.99}, "hole_density_of_states_mass_mₑ": 0.43, "effective_density_of_valence_states_at_300_K_per_cm3": 7.1e+18, "valence_top_at": "Γ", "distance_to_the_next_valence_band_eV": 0.64}, "ground_state": {"method": "r²SCAN+rVV10", "program": "dft", "energy_above_hull_meV_per_atom": 12, "magnetic_order": "none"}, "notes_on_the_results": {"on_the_method": {"known_error": "Spin–orbit coupling takes much of this crystal's gap, so these masses can be far off, which our tests don't cover."}}, "run_times": {"this_property": ["r²SCAN+rVV10 single point with band energies (5 atoms, 49 k-points, bands at 35 k-points): 22 s on 4 vCPUs (Intel Xeon).", "r²SCAN+rVV10 single point with band energies, 5 runs (5 atoms, 49 k-points): from 10 s (bands at 184 k-points) to 53 s (bands at 320 k-points) on 16 vCPUs (Intel Xeon), summing to 1.9 min.", "BoltzTraP2, band interpolation and Boltzmann transport (5 atoms, 2 bands, 706 irreducible k-points): 26 s on 4 vCPUs (AMD EPYC).", "Together these used 34 vCPU-minutes."]}}